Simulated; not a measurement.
{"formula": "C17H11Br2NO2", "space_group": "P-1", "property": "spin–orbit splittings at the band edges", "method": {"name": "r²SCAN with spin–orbit coupling", "program": "dft", "known_error": "In our tests on 11 semiconductors with no atom heavier than tellurium, r²SCAN's split-off energies were typically 5% under the measured ones (in Carrier and Wei, arXiv:cond-mat/0403409), while its gaps are usually too narrow, and its spin splittings have had only one test against measurement (Sakano et al., arXiv:1205.3005)."}, "notes": ["The bands, and so the gap, were made self-consistent with spin–orbit coupling, with no atom moved.", "The crystal has an inversion, which with time reversal keeps every level twofold, so no band's spins are split.", "Coordinates of k are in the reciprocal axes of the conventional cell."], "caution": "The crystal's structure or ground state is in some doubt; see the notes after the results.", "structure": {"cell": {"a": 8.543, "b": 8.838, "c": 9.953, "alpha": 94.83, "beta": 97.95, "gamma": 106.27}, "sites": [["C", "2i", 0.0032, 0.2353, -0.0046], ["C", "2i", 0.0529, 0.1416, 0.2529], ["C", "2i", 0.0816, 0.8034, 0.7862], ["C", "2i", 0.1074, 0.7574, 0.9159], ["C", "2i", 0.1377, 0.1799, 0.0344], ["C", "2i", 0.1626, 0.1321, 0.1632], ["C", "2i", 0.1965, 0.4267, 0.6348], ["C", "2i", 0.2416, 0.4974, 0.5206], ["C", "2i", 0.3044, 0.0669, 0.2061], ["C", "2i", 0.2809, 0.4879, 0.7666], ["C", "2i", 0.3757, 0.6348, 0.5413], ["C", "2i", 0.4082, 0.129, 0.4575], ["C", "2i", 0.4143, 0.6262, 0.7886], ["C", "2i", 0.4478, 0.1706, 0.764], ["C", "2i", 0.4397, 0.7243, 0.3114], ["C", "2i", 0.4592, 0.7365, 0.4501], ["C", "2i", 0.4582, 0.6979, 0.6759], ["H", "2i", 0.0174, 0.7295, 0.1058], ["H", "2i", 0.072, 0.1049, 0.3535], ["H", "2i", 0.1659, 0.7965, 0.7152], ["H", "2i", 0.2139, 0.7179, 0.9487], ["H", "2i", 0.1727, 0.4469, 0.4198], ["H", "2i", 0.2219, 0.1702, 0.9641], ["H", "2i", 0.2581, 0.9476, 0.2343], ["H", "2i", 0.2425, 0.4296, 0.8531], ["H", "2i", 0.3745, 0.0597, 0.1232], ["H", "2i", 0.3376, 0.0868, 0.6995], ["H", "2i", 0.4787, 0.6751, 0.8914], ["O", "2i", 0.3123, 0.0111, 0.4879], ["O", "2i", 0.4724, 0.1761, 0.888], ["N", "2i", 0.4171, 0.1623, 0.3262], ["Br", "2i", 0.0114, 0.2418, 0.6079], ["Br", "2i", 0.2689, 0.5627, 0.198]], "relaxed_in": "r²SCAN+rVV10", "starting_structure": "a measured one from the Crystallography Open Database"}, "values": {"r²SCAN_gap_without_the_coupling_eV": 1.25, "r²SCAN_gap_with_the_coupling_eV": 1.25, "valence_top_at": "zone-boundary point k = (0, 0.5, −0.5)", "conduction_bottom_at": "zone-boundary point k = (0.5, 0, −0.5)", "valence_spin_splitting_meV": 0, "valence_spin_splitting_coefficient_α_eV_Å": 0, "conduction_spin_splitting_meV": 0, "conduction_spin_splitting_coefficient_α_eV_Å": 0}, "ground_state": {"method": "r²SCAN+rVV10", "program": "dft", "energy_above_hull_meV_per_atom": 289, "magnetic_order": "none"}, "notes_on_the_results": {"notes": ["Without the coupling, neither edge is a threefold level that lies clear of the other bands, so no split-off energy is given.", "The remaining notes are on the crystal's structure and ground state.", "Its volume ends 5% smaller than in the measured structure from which it began. The calculation leaves out thermal and zero-point expansion.", "In our tests on crystals of molecules, so narrow a gap in r²SCAN+rVV10 was typically 25 to 40% narrower than HSE06's, which may itself be too narrow."]}, "run_times": {"this_property": ["r²SCAN single point, 2 runs (66 atoms): 26 s (18 k-points) and 28 s (64 k-points) on 16 vCPUs (Intel Xeon).", "r²SCAN single point with band energies, 2 runs (66 atoms, 18 k-points): 23 s (bands at 45 k-points) and 58 s (bands at 80 k-points) on 16 vCPUs (Intel Xeon).", "r²SCAN+SOC single point with band energies (66 atoms, 18 k-points, with a search for the band edges over many further k-points): 53 s on 16 vCPUs (Intel Xeon).", "Together these used 50 vCPU-minutes."]}}